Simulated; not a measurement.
{"title": "Electromigration barriers: the Ni adatom on NiSi2(111)", "crystal": {"formula": "NiSi2", "structure": "fluorite", "space group": "Fm-3m (225)", "note": "Which defect holds an excess of Si is unsure. ", "r²SCAN conventional cell's edges in Å, and its angles": [5.386, 5.386, 5.386, 90.0, 90.0, 90.0]}, "face": "An ideal cut, bare and relaxed, with no search for a reconstruction or segregation. It has Si outermost. Of this plane's 3 ideal cuts it's the lowest in r²SCAN, at the exact composition. Of the 5 densest lattice planes that were compared, this has the lowest r²SCAN surface energy, as the mean of a cut's two sides. Those cuts are all between whole layers. A face with only part of its top layer wasn't among them, and can be lower.", "method": "Plane-wave PAW DFT, in a periodic slab of 81 atoms, 7.6 Å thick, with its lowest layers held, about 15 Å of vacuum and a dipole correction, at the perfect crystal's lattice at 0 K, with no spin–orbit coupling or zero-point energy. The learned potential PET-MAD proposed the starting structures, and gives none of the values. Structures and vibrations are r²SCAN's, without spin, with 0.25 eV of Gaussian smearing and k-points about 0.18 Å⁻¹ apart. Energies are single points on an interpolated mesh that is twice as fine, extrapolated from 0.15 eV of smearing to none, each with a search for lower electronic and magnetic states at 0.32 Å⁻¹. PBEsol and RPBE take those structures, scaled to their own volumes of the crystal. The smooth cutoff's middle is 480 eV in r²SCAN and 360 eV in the others.", "lab_check": "This method missed its lab check. The main method differed from 11 measured barriers of a metal's own adatom, on faces of Al, Cu, Ir, Rh and W, by 22% on average (9 too high), and gave no value for 1 more. Our limit for passing is 20%. Vacancies, formation energies and compounds' faces are unchecked.", "our_tests": "In r²SCAN, on pure metals, larger slabs moved 47 defects' easiest barriers on average by 5% of their mean size (0.29 eV at most, and 8 by over 10%), their formation energies by 10% (0.22 eV, and 22), and 39 activation energies by 4% (0.28 eV, and 7). Denser k-points moved barriers and activation energies by under 1% on average, and δD's prefactor by up to twofold. Compounds' faces weren't tested so. A search can miss a lower form or route. ", "about": "As this defect travels it carries 1 Ni atom with it. A migration barrier is the highest saddle of the lowest route found on which the defect advances without end, over the lowest form that has the same atoms, which needn't lie on that route. How much it carries depends on its number too, so the activation energy adds its formation energy, with atoms taken from or given to the bulk. That is an effective energy at 300 °C, with the chemical potentials that the bulk's single defects set at the exact composition. δD is its number per area in equilibrium, with its vibrations' entropy, times its diffusion coefficient and an atom's volume, on a terrace with no steps or thermal expansion. Neither δD nor the activation energy is given where it forms for under 0.15 eV in this slab, since a face with so cheap a defect wouldn't stay as it was cut. Rates are from classical harmonic transition-state theory, with the forms in equilibrium with each other, and are poor for barriers under about 0.15 eV. All methods use r²SCAN's vibrations of all the free atoms, in which any mode under 0.7 THz counts as that, but for a saddle's unstable one. Diffusion is that of a walk on the listed hops. A hop with no prefactor of its own takes that of r²SCAN's limiting one, and a form with no vibrations of its own takes the entropy of r²SCAN's lowest. The walk's count of parallel paths can be threefold off. The temperatures stand for a working chip, an accelerated test and the hottest step in making its wiring, at zero pressure. The current's force isn't calculated here. Lengths are in Å, volumes in Å³, charges in e and moments in μB. Bader charges are rough, and are left out where the program found their basins unstable.", "search": {"about": "The potential tried the extra atom's hops, alone and in exchange with a neighbour. The defect could have at most two further misplaced atoms or empty sites, within about 5 Å, and no deeper than 1.6 Å. It sought no saddle over 7 eV. r²SCAN screened the likely hops by single points, and refined the lowest routes by climbing-image elastic bands.", "on the potential": {"forms": 9, "elastic bands": 192}, "in r²SCAN": {"single points": 11, "relaxations": 3, "elastic bands": 1}}, "supercell": [[11.4256, 0.0, 0.0], [5.7128, 9.8949, 0.0], [0.0, 0.0, 23.0]], "top layers of the clean face, in r²SCAN": {"Si": {"mean Bader charge": 0.44}, "Ni": {"mean Bader charge": -0.94}}, "forms, with energies over each method's lowest": [{"form": 1, "energy, eV": {"r²SCAN": 0.0, "PBEsol": 0.0, "RPBE": 0.0}, "in r²SCAN": {"parts": [{"part": "Ni adatom", "height over the top": 0.58, "straight beneath": "Si, 2.2 down", "neighbours": {"Si": "1 at 2.18, 3 at 2.28", "Ni": "3 at 2.55"}, "Bader charge": -0.32}], "structure": {"elements, in order": "Si18Ni9Si36Ni19", "positions": [[0.0, 0.0, 6.5], [1.9043, 1.0994, 8.0548], [1.9043, 3.2983, 6.5], [3.8085, 4.3977, 8.0548], [3.8085, 6.5966, 6.5], [5.7128, 7.696, 8.0548], [3.8085, 0.0, 6.5], [5.7128, 1.0994, 8.0548], [5.7128, 3.2983, 6.5], [7.6171, 4.3977, 8.0548], [7.6171, 6.5966, 6.5], [9.5214, 7.696, 8.0548], [7.6171, 0.0, 6.5], [9.5214, 1.0994, 8.0548], [9.5214, 3.2983, 6.5], [11.4256, 4.3977, 8.0548], [11.4256, 6.5966, 6.5], [13.3299, 7.696, 8.0548], [3.8085, 2.1989, 7.2774], [5.7128, 5.4972, 7.2774], [7.6171, 8.7955, 7.2774], [7.6171, 2.1989, 7.2774], [9.5214, 5.4972, 7.2774], [11.4256, 8.7955, 7.2774], [11.4256, 2.1989, 7.2774], [13.3299, 5.4972, 7.2774], [15.2342, 8.7955, 7.2774], [3.8194, 2.2053, 9.5676], [0.0002, 0.0004, 11.152], [1.9046, 1.099, 12.5576], [3.8282, 2.2095, 14.2149], [5.7173, 5.4948, 9.5852], [1.9042, 3.2982, 11.152], [3.8132, 4.392, 12.7564], [5.7043, 5.5019, 14.1793], [7.6171, 8.7831, 9.5676], [3.8077, 6.5972, 11.1629], [5.72, 7.6946, 12.7565], [7.6177, 8.7728, 14.2149], [7.6169, 2.2041, 9.5852], [3.808, 0.0004, 11.1519], [5.7107, 1.1053, 12.7565], [7.6175, 2.1883, 14.1796], [9.5168, 5.4949, 9.5852], [5.7106, 3.2973, 11.1887], [7.6176, 4.3972, 12.7811], [9.5307, 5.5019, 14.1794], [11.428, 8.7942, 9.5804], [7.617, 6.5992, 11.1887], [9.5151, 7.6947, 12.7565], [11.4284, 8.7937, 14.1533], [11.4144, 2.2054, 9.5675], [7.6169, -0.0008, 11.163], [9.5243, 1.1053, 12.7565], [11.4069, 2.2095, 14.2147], [13.3299, 5.5, 9.5803], [9.5234, 3.2972, 11.1887], [11.4219, 4.3919, 12.7565], [13.3303, 5.4994, 14.153], [15.2317, 8.7942, 9.5803], [11.4263, 6.5972, 11.163], [13.3302, 7.6957, 12.7477], [15.2323, 8.7937, 14.1531], [1.9039, 1.1, 10.3213], [0.0039, 0.0014, 13.4364], [3.8097, 4.3962, 10.3904], [1.9048, 3.294, 13.4364], [5.7149, 7.6962, 10.3905], [3.81, 6.5956, 13.4482], [5.7117, 1.1015, 10.3906], [3.8055, 0.0016, 13.4365], [7.617, 4.3979, 10.4122], [5.7116, 3.297, 13.4955], [9.5191, 7.6962, 10.3906], [7.6176, 6.5979, 13.4955], [9.522, 1.1016, 10.3906], [7.6175, 0.0009, 13.4483], [11.4243, 4.3963, 10.3905], [9.5237, 3.2968, 13.4955], [13.3298, 7.6961, 10.3877], [11.425, 6.5955, 13.4482], [1.9046, 1.099, 14.7335]]}}}, {"form": 2, "energy, eV": {"r²SCAN": 1.38, "PBEsol": 1.4, "RPBE": 1.15}, "in r²SCAN": {"parts": [{"part": "Ni adatom", "height over the top": 1.29, "straight beneath": "Ni, 2.3 down", "neighbours": {"Ni": "1 at 2.28", "Si": "3 at 2.38"}}]}}], "hops, with energies likewise": [{"hop": 1, "from form": 2, "to form": 1, "moves": ["Ni goes 2.31 Å"], "saddle, eV": {"r²SCAN": 1.58, "PBEsol": 1.61, "RPBE": 1.33}, "r²SCAN Vineyard prefactor from form 1, THz": 14.0}], "directions": {"in any direction": {"the hops in one period of r²SCAN's route, each in some orientation and sense": [1, 1], "limiting hop": {"r²SCAN": 1, "PBEsol": 1, "RPBE": 1}, "migration barrier, eV": {"r²SCAN": 1.58, "PBEsol": 1.61, "RPBE": 1.33, "spread": "0.28 eV, or 19% of their mean size"}, "activation energy, with its formation, eV": {"r²SCAN": 3.12, "PBEsol": 2.73, "RPBE": 2.31, "spread": "0.81 eV, or 30% of their mean size"}, "rates": {"r²SCAN unstable mode, i THz": 1.9, "r²SCAN Vineyard prefactor from form 1, in the fixed cell, THz": 14.0, "log10 of the passages over one such saddle each way, per second, over the number of defects in the lowest form": {"100 °C": {"r²SCAN": -8.2, "PBEsol": -8.6, "RPBE": -4.8, "spread": 3.8}, "300 °C": {"r²SCAN": -0.7, "PBEsol": -1.0, "RPBE": 1.5, "spread": 2.5}, "400 °C": {"r²SCAN": 1.3, "PBEsol": 1.1, "RPBE": 3.2, "spread": 2.1}}}, "log10 of the defect's own diffusion coefficient at 300 °C, in cm²/s": {"r²SCAN": -15.9, "PBEsol": -16.2, "RPBE": -13.7}, "log10 of δD, in cm³/s": {"100 °C": {"r²SCAN": -49.9, "PBEsol": -45.8, "RPBE": -39.9, "spread": 10.0}, "300 °C": {"r²SCAN": -35.2, "PBEsol": -32.9, "RPBE": -28.8, "spread": 6.4}, "400 °C": {"r²SCAN": -31.1, "PBEsol": -29.3, "RPBE": -25.8, "spread": 5.3}}, "limiting saddle, in r²SCAN": {"moving atoms": [{"element": "Ni", "off the straight line": 0.28, "neighbours": {"Si": "2 at 2.24", "Ni": "1 at 2.33"}, "Bader charge": -0.09}], "structure": {"elements, in order": "Si18Ni9Si36Ni19", "positions": [[0.0, 0.0, 6.5], [1.9043, 1.0994, 8.0548], [1.9043, 3.2983, 6.5], [3.8085, 4.3977, 8.0548], [3.8085, 6.5966, 6.5], [5.7128, 7.696, 8.0548], [3.8085, 0.0, 6.5], [5.7128, 1.0994, 8.0548], [5.7128, 3.2983, 6.5], [7.6171, 4.3977, 8.0548], [7.6171, 6.5966, 6.5], [9.5214, 7.696, 8.0548], [7.6171, 0.0, 6.5], [9.5214, 1.0994, 8.0548], [9.5214, 3.2983, 6.5], [11.4256, 4.3977, 8.0548], [11.4256, 6.5966, 6.5], [13.3299, 7.696, 8.0548], [3.8085, 2.1989, 7.2774], [5.7128, 5.4972, 7.2774], [7.6171, 8.7955, 7.2774], [7.6171, 2.1989, 7.2774], [9.5214, 5.4972, 7.2774], [11.4256, 8.7955, 7.2774], [11.4256, 2.1989, 7.2774], [13.3299, 5.4972, 7.2774], [15.2342, 8.7955, 7.2774], [3.8066, 2.1976, 9.5812], [0.0019, -0.0011, 11.1709], [1.9087, 1.1025, 12.7704], [3.8497, 2.2251, 14.2492], [5.713, 5.4995, 9.5812], [1.9026, 3.3007, 11.1631], [3.819, 4.3918, 12.7411], [5.7107, 5.4485, 14.2492], [7.6148, 8.7967, 9.5853], [3.8056, 6.5968, 11.1631], [5.7125, 7.6907, 12.7704], [7.6147, 8.7969, 14.1754], [7.6201, 2.1971, 9.5816], [3.8085, 0.0008, 11.1804], [5.7086, 1.0816, 12.732], [7.5992, 2.2093, 14.1747], [9.5236, 5.5022, 9.576], [5.7161, 3.2964, 11.0933], [7.6305, 4.4104, 12.732], [9.5207, 5.4976, 14.1619], [11.4224, 8.7911, 9.576], [7.6164, 6.5962, 11.1804], [9.5149, 7.6998, 12.7571], [11.425, 8.7959, 14.1619], [11.4285, 2.1976, 9.5838], [7.6172, 0.0016, 11.1699], [9.5218, 1.0993, 12.7521], [11.4359, 2.2021, 14.1622], [13.3263, 5.4992, 9.5779], [9.5201, 3.2974, 11.1699], [11.426, 4.394, 12.7452], [13.3362, 5.4936, 14.1442], [15.2368, 8.7936, 9.5838], [11.4243, 6.5974, 11.1647], [13.3334, 7.6977, 12.7452], [15.2366, 8.785, 14.1622], [1.9086, 1.1007, 10.3929], [-0.0023, 0.0014, 13.4556], [3.7989, 4.4033, 10.3714], [1.9087, 3.2982, 13.4473], [5.7138, 7.6916, 10.393], [3.8109, 6.593, 13.4473], [5.7119, 1.0856, 10.3719], [3.8073, 0.0058, 13.4766], [7.6287, 4.4054, 10.3719], [5.7496, 3.2772, 13.3062], [9.5174, 7.6984, 10.3915], [7.6115, 6.5949, 13.4766], [9.5228, 1.0986, 10.3852], [7.6179, -0.0017, 13.4625], [11.4218, 4.3988, 10.3838], [9.5233, 3.2986, 13.4625], [13.3271, 7.6988, 10.3838], [11.4264, 6.5963, 13.4496], [4.999, 3.7106, 15.4728]]}}}}, "for reference, copper's adatom on (111), calculated alike": {"migration barrier, eV": {"r²SCAN": 0.05, "PBEsol": 0.05, "RPBE": 0.05}, "activation energy, with its formation, eV": {"r²SCAN": 0.94, "PBEsol": 0.99, "RPBE": 0.75}}, "doubts": ["Some of these results are doubtful; see the notes after them."], "notes_on_the_results": {"doubts": ["In r²SCAN the Si adatom on (111) forms for under 0.15 eV, so in equilibrium this face wouldn't stay as it was cut."]}, "run_times": ["r²SCAN relaxation of the crystal, and its stresses in each functional, in the DFT code (3 atoms): 18 s on 16 vCPUs (AMD EPYC).", "r²SCAN relaxation of the clean face in the DFT code (9 atoms): 10 s on 16 vCPUs (AMD EPYC).", "r²SCAN relaxation (81 atoms): 20 s on 16 vCPUs (AMD EPYC).", "r²SCAN single point, with a search for lower electronic states, in the DFT code (81 atoms): 22 s on one H100.", "PBEsol single point, with a search for lower electronic states, in the DFT code (81 atoms): 15 s on one H100.", "RPBE single point, with a search for lower electronic states, in the DFT code, 4 runs (81 to 82 atoms): 13 to 21 s each on one H200.", "r²SCAN vibrations in the DFT code (81 atoms): 29 s on one H100.", "search for forms and paths on a learned potential (82 atoms): 1,480 s on 16 vCPUs (Intel Xeon).", "r²SCAN single points on proposed structures in the DFT code, 2 runs (82 atoms): 217 to 241 s each on 16 vCPUs (AMD EPYC).", "r²SCAN relaxation (82 atoms): 12 s on one H100.", "r²SCAN relaxation, 2 runs (82 atoms): 9 to 12 s each on one H200.", "r²SCAN climbing-image elastic band in the DFT code (82 atoms): 29 s on one H200.", "r²SCAN single point, with a search for lower electronic states, in the DFT code, 3 runs (82 atoms): 21 to 23 s each on one H200.", "PBEsol single point, with a search for lower electronic states, in the DFT code, 3 runs (82 atoms): 12 to 16 s each on one H200.", "r²SCAN vibrations in the DFT code, 2 runs (82 atoms): 125 to 278 s each on one H200."]}